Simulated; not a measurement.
{"property": "capture of carriers at a defect's level", "host": "wurtzite ZnO", "formula": "ZnO", "space_group": "P6_3mc", "defect": "Au on a site of Zn", "symbol": "Au_Zn", "level": "(+1/0)", "series": ["Capture at the levels of Au_Zn in wurtzite ZnO", "Capture at the (+1/0) level of Au_Zn in wurtzite ZnO, alone and with a neighbouring defect", "Capture at the (+1/0) level of defects on a site of Zn in wurtzite ZnO", "Capture at the (+1/0) level of Au on a cation's site, in several hosts"], "method": "Every value is calculated by DFT, and not measured, in our plane-wave PAW DFT code. Each is under its method's name: the screened hybrid HSE06; DD-r²SCAN, which is r²SCAN with a share of 1/ε∞ = 0.229 of unscreened exact exchange; the middle-range hybrid HISS; or plain r²SCAN, whose gap is too narrow. The cell has 140 sites, on r²SCAN's lattice, with one mean-value k-point and smooth cutoffs centred on 510 eV (HSE06 and HISS) and 540 eV (DD-r²SCAN and r²SCAN). Each charge's start came from a search of many sites, shapes and spins in r²SCAN and HSE06. HSE06 relaxed those starts. To find two states that a downhill path joins, one charge's structure is then given the other charge and relaxed. Each method relaxed both states at those spins, and followed each along the line through the minima, with closed shells kept unpolarised. Lower electronic states were searched for at both minima's structures, and not at the other points. The points take a looser SCF tolerance than the default, which moved a test's energy by under 0.2 meV. Where the carrier leaves its orbital on the defect, the difference of the two curves is extended as a straight line. Levels have Kumagai and Oba's correction (Phys. Rev. B 89, 195205), and count from that method's own band edges. The ions beyond the cell are added, as a second vibration that a point charge displaces, to the relaxation energies, Huang–Rhys factors, light, barriers and cross-sections. Cross-sections follow Alkauskas, Yan and Van de Walle (Phys. Rev. B 90, 075202), on each method's anharmonic curves. All take HSE06's electron–phonon coupling with the bands within 26 meV of the edge, uncorrected for the cell's charge, and a point charge's Sommerfeld factor at HSE06's harmonic mean mass. That analysis is by our own code. There is no spin–orbit coupling, dispersion term, vibrational entropy or narrowing of the gap by vibrations.", "lab_check": {"result": "This kind missed most of the marks that were set before it was compared with measurements. Only its levels passed. The figures are HSE06's, mostly for Si, Ge and GaN, and no gate oxide or silicon nitride was checked.", "levels": "Passed in HSE06 and DD-r²SCAN, and missed in the other two. 55 of 57 were found, and missed by 0.13 eV on average (10% of the gap), and by up to 0.67. DD-r²SCAN's missed by 0.13, HISS's by 0.18 and r²SCAN's by 0.28. Differences within a host missed by 0.14 eV, which is 90% of their mean size, though those over 0.2 eV had the right sign in 93% of pairs. The only three in oxides (Ga₂O₃ and ZnO) were all about 0.4 eV too shallow (34 to 71% of their depth). HSE06's gaps of GaN and AlN are 8% too narrow, and the other hybrids' 5 to 16% too wide. Oxides' gaps may be further off.", "relaxation_energies": "Missed. 20 were too large by 0.17 eV on average (53% of the measured mean), as an offset and not a factor, and the other hybrids' were larger still. In GaN about 0.07 eV of that comes from how the measured ones are defined. Changes within a host were good to 28%, and those over 0.1 eV had the right sign in 96% of pairs. Ten phonon energies were 37% too low, largely as they leave out the ions beyond the cell.", "light": "Missed. All 16 energies were too low, by 0.45 eV on average (17%; DD-r²SCAN's missed by 12% and HISS's by 11%) and by up to 1.3 in ZnO, though changes over 0.2 eV within a host all had the right sign. Ten widths in GaN were within 11% on average, but their order was unreliable.", "cross_sections": "Missed badly. 30 of 44 got a value. The 16 that release under three times their relaxation energy were off by a median factor of 10, and by up to 10⁵. The other 14 were off by a median factor of about 6,000, and by up to 10¹⁰ or more, nearly all too low, as were all 7 at attractive centres.", "barriers": "Missed. The cross-sections' own had a value for only 11, which missed by 0.02 eV on average, or as much as their size. Of the 16 classical barriers on the curves, 8 were under 0.1 eV, and the rest were 0.12 to 2.3 eV. So a high barrier or a small cross-section here doesn't show that the real capture is slow."}, "known_error": "A random sample, of 69 levels of 25 defects, was repeated in HSE06 in a cell about twice as large, at one k-point. In gaps over 2 eV the levels moved by 0.3% of the gap on average, the relaxation energies by 1.5% of their mean and the barriers by 5% of theirs. In narrower gaps those were 1.3%, 7% and 27%, the last mostly in a few cases. Cross-sections typically moved under twofold, but at worst by over 10⁵ (in Ge). By the later, fuller set of those repeats, about one in nine distances between the minima, and one in seven Huang–Rhys factors, moved by 10% or more. Searching 26 crossings in all coordinates changed their barriers by about 20% of their mean, and lowered 5 by over 0.1 eV. In a small cell, VASP's HSE06 repeated 172 sums of the two relaxation energies to 0.3% of their mean in the wider gaps, and to 0.5% in the narrower. In one more it ended in another electronic state, and was 55% higher. A barrier that rests on an extended curve is rough. Searching 47 defects again, with three times the random moves, found a state that was over 0.1 eV lower at 5 of their 154 stable charges (3%), all in oxides.", "definitions": "Q is the mass-weighted distance along the straight line from the higher charge's minimum (x = 0) to the lower's (x = 1). A charge's relaxation energy is its energy at the other's structure above its own minimum. Its phonon energy is from the cell's curvature along Q about that minimum, and its Huang–Rhys factor counts the phonons in its relaxation. A barrier on the curves is the least classical energy at which the two states meet, with the carrier at its band's edge. Tunnelling or a crossing off the line can make a real activation energy far lower, and a repulsive centre's field adds to it. Marcus's is (released − λ)²/4λ, for the mean relaxation energy λ, where the two are within twofold. A capture is inverted if it releases more than the final charge's relaxation energy. Light's energies are vertical ones, between the level and that band's edge. They're given where they lie in the gap and both charges keep the carrier on the defect, and don't show that it glows. A width is at half height, for a Gaussian. It takes one vibration along the line for all those in the cell, and so is narrower than they would give wherever soft and stiff ones both take part. A cross-section is for direct capture by many phonons alone, into one final structure, and is the coefficient over √(3kT/m), with the density-of-states mass. It leaves out capture through excited or hydrogen-like states, other vibrations, Auger capture and light, so a real one can be far larger. The carrier is taken to be in its band, though many oxides trap holes by themselves. A host's atom between the sites, with an empty site beside it, has sometimes just swung aside by about 1 Å, with its bonds whole. A small v is a vacancy.", "notes_with_values_in_HSE06_unless_they_name_another_method": ["Some of these results are doubtful; see the notes after them."], "band_gap_eV": {"HSE06": 2.54, "DD-r²SCAN": 3.35, "HISS": 3.46, "r²SCAN": 1.26}, "level_above_valence_band_eV": {"HSE06": 1.01, "DD-r²SCAN": 1.33, "HISS": 1.48, "r²SCAN": 0.05}, "distance_between_the_minima_u½Å": {"HSE06": 6.85, "DD-r²SCAN": 7.05, "HISS": 6.96, "r²SCAN": 6.82}, "longest_move_of_an_atom_Å": {"HSE06": 0.9, "DD-r²SCAN": 0.9, "HISS": 0.91, "r²SCAN": 0.9}, "part_of_each_relaxation_energy_from_ions_beyond_the_cell_eV": 0.21, "states": [{"charge": 1, "net_spin_μB": 0, "structure_in_HSE06": "One Au lies 0.48 Å from a 4-fold site of Zn, with 5 O at 2.02 to 2.51 Å. Of the host's other atoms, these have drawn apart: O–Zn from 1.98 to 3.36 Å.", "relaxation_is_a_rough_one_from_an_extended_curve_in": "r²SCAN", "relaxation_energy_eV": {"HSE06": 1.1, "DD-r²SCAN": 1.23, "HISS": 1.51, "r²SCAN": 0.47}, "phonon_energy_meV": {"HSE06": 38, "DD-r²SCAN": 39, "HISS": 42, "r²SCAN": 34}, "Huang_Rhys_factor": {"HSE06": 26.0, "DD-r²SCAN": 29.0, "HISS": 34.0, "r²SCAN": 11.0}}, {"charge": 0, "net_spin_μB": 1, "structure_in_HSE06": "One Au lies 0.57 Å from a 4-fold site of Zn, with 4 O at 2.04 to 2.54 Å.", "relaxation_is_a_rough_one_from_an_extended_curve_in": "r²SCAN", "relaxation_energy_eV": {"HSE06": 1.97, "DD-r²SCAN": 2.02, "HISS": 2.1, "r²SCAN": 1.8}, "phonon_energy_meV": {"HSE06": 41, "DD-r²SCAN": 41, "HISS": 41, "r²SCAN": 40}, "Huang_Rhys_factor": {"HSE06": 46.0, "DD-r²SCAN": 47.0, "HISS": 49.0, "r²SCAN": 43.0}}], "electron_capture": {"reaction": "Au_Zn(+1) + e⁻ → Au_Zn(0)", "centre": "attractive", "energy_released_eV": {"HSE06": 1.53, "DD-r²SCAN": 2.02, "HISS": 1.98, "r²SCAN": 1.2}, "barrier_on_the_curves_eV": {"HSE06": 0.06, "DD-r²SCAN": 0.0, "HISS": 0.0}, "Marcus's_barrier_eV": {"HSE06": 0.0, "DD-r²SCAN": 0.02, "HISS": 0.0}, "absorbed_light_that_frees_the_carrier_eV": {"DD-r²SCAN": 3.24}, "doubts_on_the_cross_section": "An attractive centre often captures much faster through its hydrogen-like states.", "direct_multiphonon_cross_section_at_300_K_cm²": {"HSE06": 3.1e-15, "DD-r²SCAN": 2.3e-14, "HISS": 1.9e-14, "r²SCAN": 4.1e-16}, "its_range_among_the_hybrids_in_decades": 0.9, "in_HSE06": {"coupling_eV_per_u½Å": 0.0066, "coupling_taken_at": "Au_Zn(0)", "Sommerfeld_factor_at_300_K": 8.9, "coefficient_at_300_K_cm³_per_s": 7.3e-08, "cross_section_cm²": {"150 K": 3.1e-15, "450 K": 3e-15}, "its_activation_energy_near_300_K_eV": 0.0}}, "hole_capture": {"reaction": "Au_Zn(0) + h⁺ → Au_Zn(+1)", "centre": "neutral", "energy_released_eV": {"HSE06": 1.01, "DD-r²SCAN": 1.33, "HISS": 1.48, "r²SCAN": 0.05}, "barrier_rests_on_an_extended_curve_in": "r²SCAN", "barrier_on_the_curves_eV": {"HSE06": 0.01, "DD-r²SCAN": 0.01, "HISS": 0.0}, "Marcus's_barrier_eV": {"HSE06": 0.05, "DD-r²SCAN": 0.01, "HISS": 0.01}, "emitted_light_eV": {"DD-r²SCAN": 0.11}, "absorbed_light_that_frees_the_carrier_eV": {"DD-r²SCAN": 3.35}, "doubts_on_the_cross_section": "A value over 2.5e-14 cm² passes what s-wave scattering allows at 300 K, so it only shows that the capture is very fast.", "direct_multiphonon_cross_section_at_300_K_cm²": {"HSE06": 3.1e-14, "DD-r²SCAN": 2.2e-14, "HISS": 3.2e-14, "r²SCAN": 2.8e-17}, "its_range_among_the_hybrids_in_decades": 0.2, "in_HSE06": {"coupling_eV_per_u½Å": 0.012, "coupling_taken_at": "Au_Zn(+1)", "Sommerfeld_factor_at_300_K": 1.0, "coefficient_at_300_K_cm³_per_s": 2.7e-07, "cross_section_cm²": {"150 K": 4.7e-14, "450 K": 2.2e-14}, "its_activation_energy_near_300_K_eV": -0.02}}, "agreement_between_methods": {"the_level_lies": {"in the gap's lower half": "HSE06, DD-r²SCAN, HISS and r²SCAN"}, "the_lower_barrier_on_the_curves_is": {"the hole's": "HSE06", "neither, within 0.05 eV or both too high": "DD-r²SCAN and HISS", "the electron's": "r²SCAN"}, "the_electron's_capture_is": {"not inverted": "HSE06, HISS and r²SCAN", "inverted": "DD-r²SCAN"}, "the_hole's_capture_is": {"not inverted": "HSE06, HISS and r²SCAN", "inverted": "DD-r²SCAN"}, "range_of_λ_among_the_hybrids_as_percent_of_its_mean": 16}, "atoms_in_HSE06": {"orbital_that_takes_the_carrier": "By Löwdin's projections at x = 0.5 and one k-point, which can make like atoms differ, it has 40% on Au1 (mostly d), 17% on O4 (mostly p), 11% on O3 (mostly p), 10% on O1 (mostly p) and 10% on O2 (mostly p), and 2% on the half of the atoms that is furthest from the defect.", "bonds_and_near_distances_that_change_most_Å_from_+1_to_0": ["O3–Zn3 3.358 → 1.996", "O3–Au1 2.024 → 3.031", "O4–Au1 2.049 → 2.242", "Zn2–O4 2.090 → 1.983", "O3–Zn1 2.102 → 1.997", "Zn3–O6 1.893 → 1.968"], "columns": "atom | place at x = 0, in Å from the defect's middle | move to x = 1, in Å | moments at x = 0 and 1, in μB | Bader charges likewise", "nearest_atoms": ["Au1 | 0.00 0.00 0.00 | 0.00 -0.15 0.09 | 0.00 0.48 | 1.17 0.77", "O1 | 1.92 -0.57 -0.22 | 0.01 -0.05 -0.11 | 0.00 0.08 | -1.15 -1.17", "O2 | -1.92 -0.57 -0.22 | -0.01 -0.05 -0.11 | 0.00 0.08 | -1.15 -1.17", "O3 | 0.00 0.19 -2.01 | 0.00 0.16 -0.88 | 0.00 0.03 | -1.14 -1.29", "O4 | 0.00 0.21 2.04 | 0.00 0.10 0.24 | 0.00 0.21 | -1.15 -1.16", "O5 | 0.00 2.50 -0.26 | 0.00 -0.15 -0.11 | 0.00 0.02 | -1.29 -1.27", "Zn1 | 0.00 2.29 -2.16 | 0.00 -0.04 -0.13 | 0.00 0.00 | 1.31 1.30", "Zn2 | 0.00 2.17 2.76 | 0.00 0.04 0.08 | 0.00 0.01 | 1.32 1.32", "Zn3 | 0.00 0.38 -5.37 | 0.00 0.00 0.47 | 0.00 0.00 | 1.27 1.30", "O6 | -1.63 -0.56 -5.54 | 0.02 0.02 0.01 | 0.00 0.00 | -1.30 -1.31"]}, "curves_in_HSE06": {"columns": "x | Q in u½Å | the cell's energy in eV above its own minimum, of Au_Zn(+1) | of Au_Zn(0). Brackets mark a point that the curve leaves out, as one charge's electrons are changing their state there or before it, and a dash one that wasn't obtained.", "points": ["-0.40 | -2.77 | 2.668 | –", "-0.32 | -2.22 | 1.456 | –", "-0.23 | -1.61 | 0.635 | –", "-0.17 | -1.14 | 0.281 | (2.246)", "0.00 | 0.00 | 0.000 | 1.765", "0.12 | 0.86 | 0.090 | 1.363", "0.25 | 1.71 | 0.282 | 1.080", "0.38 | 2.57 | 0.491 | 0.859", "0.50 | 3.43 | 0.662 | 0.661", "0.62 | 4.28 | 0.770 | 0.464", "0.75 | 5.14 | 0.815 | 0.264", "0.88 | 6.00 | 0.830 | 0.087", "1.00 | 6.85 | 0.893 | 0.000", "1.17 | 8.03 | 1.385 | 0.339", "1.22 | 8.35 | 1.706 | 0.627", "1.30 | 8.90 | 2.593 | 1.468", "1.36 | 9.35 | 3.841 | 2.687"]}, "host_crystal": {"primitive_cell_Å": ["3.2354 0.0000 0.0000", "-1.6177 2.8020 0.0000", "0.0000 0.0000 5.2115"], "supercell_matrix": [[2, 4, -1], [1, -3, -1], [-4, -3, -1]], "nearest_image_Å": 12.4, "means_over_directions_in_r²SCAN": {"optical_permittivity": 4.36, "static_permittivity": 9.08, "mean_longitudinal_optical_phonon_meV": 70}, "masses_of_one_band_and_valley_in_HSE06": {"electron": {"density_of_states": 0.25, "harmonic_mean": 0.25}, "hole": {"density_of_states": 1.7, "harmonic_mean": 0.7}}}, "notes_on_the_results": {"notes_with_values_in_HSE06_unless_they_name_another_method": ["At the other charge's structure Au_Zn(+1) has a lower electronic state than the one whose values are given: by 0.12 eV in HSE06 (net spin 0 μB), 0.22 eV in DD-r²SCAN (net spin 0 μB) and 0.21 eV in HISS (net spin 0 μB).", "In HSE06, DD-r²SCAN and HISS an atom moves by over 0.6 Å, so one straight vibration describes the change only roughly.", "In r²SCAN a curve has a hump between the minima, so the straight line is a poor path, and its barriers, phonon energies and cross-sections may be far off."]}, "run_times": ["HSE06 relaxation and search for lower electronic states in our DFT code, 3 runs (140 atoms): 19 to 38 s each on one H100.", "HSE06 in our DFT code: both charges' relaxations, the points of both curves, and the searches for lower electronic states (140 atoms): 204 s on one H100.", "HSE06 relaxation of the perfect supercell, and band edges in the primitive cell, in our DFT code (140 atoms): 13 s on one H200.", "HSE06 electron–phonon couplings with the band edges in our DFT code (140 atoms): 103 s on one H100.", "DD-r²SCAN in our DFT code: both charges' relaxations, the points of both curves, and the searches for lower electronic states (140 atoms): 262 s on one H100.", "DD-r²SCAN relaxation of the perfect supercell, and band edges in the primitive cell, in our DFT code (140 atoms): 17 s on one H200.", "HISS in our DFT code: both charges' relaxations, the points of both curves, and the searches for lower electronic states (140 atoms): 254 s on one H100.", "HISS relaxation of the perfect supercell, and band edges in the primitive cell, in our DFT code (140 atoms): 26 s on one H200.", "r²SCAN in our DFT code: both charges' relaxations, the points of both curves, and the searches for lower electronic states (140 atoms): 1,050 s on 32 vCPUs (AMD EPYC 9755).", "r²SCAN relaxation of the perfect supercell, and band edges in the primitive cell, in our DFT code (140 atoms): 12 s on 32 vCPUs (AMD EPYC)."]}